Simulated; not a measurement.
{"material": "P-43m Cu₃TaTe₄(100) on I4/mmm PbF₄(001)", "family": "junctions of semiconductors and insulators", "design": {"substrate": "PbF4", "film": "Cu3TaTe4", "fit": 1}, "method": "One abrupt interface between two stoichiometric slabs in vacuum, at 0 K, with the film strained to the substrate. Indices are on the axes of each space group's standard setting. Each crystal was relaxed beforehand in r²SCAN+rVV10 in VASP. The learned potential PET-MAD ranked its faces and endings, and with D3 chose the arrangement, and but for magnetic metals and some other magnets set the film's thinning and inner displacements and each slab's far face, which DFT holds as they are. r²SCAN+rVV10 in our DFT code (PAW, 480 eV, dipole correction) relaxed up to 6 Å on each side of the interface, and the same atoms of each slab alone, for up to three pairs of endings. The values are those of the pair with the highest work of separation less the cost of its two cuts, which is the potential's less what the bare slabs gain in DFT. That pair's bare film is then compared, by its shape, with a table, made once beforehand, of the substrates that this library's calculations relaxed for the same cut of its face. Here the most like of them lies clearly above the lowest in a cell that tiles this one, of those with no more paired anions. So the film is also started from that lowest slab, strained to fit, and relaxed and run in the same way as the search's. It ends 0.15 J/m² lower, so the work of separation, the film's bare levels and the dipole are that film's. The field that carries the film's band edges to the interface in the joined cell is still fitted with the search's own film. Band edges are those of the unstrained bulk crystals in HSE06, plus any spin–orbit shift, lined up by the atoms' potentials in each slab's middle, and followed to the interface along any field there. The spin–orbit shifts of PbF₄ are HSE06's own, on that build. They're how far the whole zone's edges move, against the mean potential, when the coupling is turned on. The spin–orbit shifts of Cu₃TaTe₄ are from r²SCAN in VASP.", "check_against_measurements": {"summary": "The valence offsets were compared with published measurements on 103 pairs, whatever face was measured, and the conduction offsets on 40, many of them derived from measured gaps. They were 0.91 and 0.93 eV off (root mean square). Half of the valence offsets were within 0.38 eV, but 19 missed by over 1 eV, and the worst by 3.9 eV. Sorted afterwards, those with a face that is said to be made neutral by a partly filled plane, or with a warning of a field, did no better than predicting no change, and those with a gap of over 6 eV were about 1.2 eV off. The work and the dipole are unchecked. About a fifth of the library was added after this comparison: most of its magnets, ordered alloys and semimetals, every crystal of over 24 atoms, and those with Pr, Nd or a noble gas.", "properties": {"valence offset": {"bar": "missed, with a mean error in a change of 0.92 eV, against a bar of 0.35 and 1.76 for predicting no change", "least_change_taken_as_resolved": "0.95 eV"}, "conduction offset": {"bar": "missed, with a mean error in a change of 0.70 eV, against a bar of 0.35 and 1.42 for predicting no change", "least_change_taken_as_resolved": "0.95 eV"}}}, "known_limit": "Our DFT code often warns that a k-mesh, which is shifted off Γ, lacks the crystal's symmetry. For 107 bulk crystals with that warning, the HSE06 gaps were within 0.1 eV of VASP's. Its effect on the slabs is untested.", "warnings": ["Nothing tests how far the two crystals would react in time, or whether this interface could be grown. Other faces, endings or oxygen contents can give very different values."], "caution": "Some of these results are doubtful; see the notes after them.", "substrate": {"formula": "PbF4", "space_group": "I4/mmm", "lattice_lengths_A": [4.281, 4.281, 7.691], "face": "(001)", "cells_in_the_ending": 1, "outer_planes_before_relaxing": "F, PbF₂ at 2.0 Å", "on_the_relaxed_bare_face": "each element's outermost atom lies at a depth of 0.0 Å for F and 2.0 Å for Pb", "hse06_gap_eV": 3.76, "r2scan_rvv10_gap_without_spin_orbit_coupling_eV": 2.58, "spin_orbit_coupling_included": true, "bare_ionisation_energy_eV": 12.15, "bare_electron_affinity_eV": 8.39}, "film": {"formula": "Cu3TaTe4", "space_group": "P-43m", "lattice_lengths_A": [5.907, 5.907, 5.907], "face": "(100)", "cells_in_the_ending": 2, "outer_planes_before_relaxing": "Cu, Te₄ at 1.4 Å, Cu₄Ta₂ at 3.0 Å", "on_the_relaxed_bare_face": "each element's outermost atom lies at a depth of 0.0 Å for Te, 1.5 Å for Cu and 1.6 Å for Ta", "note": "The lattice lengths are the unstrained crystal's, and the bare levels the strained film's.", "hse06_gap_eV": 1.63, "r2scan_rvv10_gap_without_spin_orbit_coupling_eV": 1.26, "spin_orbit_coupling_included": true, "bare_ionisation_energy_eV": 5.46, "bare_electron_affinity_eV": 3.83}, "fit": "2 cells of Cu₃TaTe₄(100) on 4 of PbF₄(001), with [010] along [110], in 73.3 Å² and 164 atoms; the film is strained by +2.5% and +2.5% in the plane and −1.8% along its normal", "values": {"valence_offset_eV": null, "conduction_offset_eV": null, "work_of_separation_J_per_m2": 3.05, "shortest_distance_across_A": 1.85, "interface_dipole_eV": null, "alignment": null}, "standard_errors": {"valence_offset_eV": null, "conduction_offset_eV": null, "interface_dipole_eV": null}, "definitions": {"valence_offset_eV": "The film's valence edge less the substrate's.", "conduction_offset_eV": "The film's conduction edge less the substrate's.", "work_of_separation_J_per_m2": "The energy to part the interface into two relaxed slabs, with the film still strained.", "shortest_distance_across_A": "The shortest distance between an atom of the substrate and one of the film.", "interface_dipole_eV": "How far joining raises the film's levels against the substrate's, from where a common vacuum level puts them.", "standard_errors": "Rough allowances for tied endings, a field in a slab, charge in r²SCAN's bands or a semimetal's gap on the k-mesh. They aren't statistical, and leave out the method's own error."}, "search": ["the learned potential PET-MAD, with D3's dispersion, relaxed 32 placings, and has a work of separation of 2.01 J/m² for this one, against its own bare slabs", "PbF₄ ends, before relaxing and in one cell of its face, in F, PbF₂ at 2.0 Å", "Cu₃TaTe₄(100) is made neutral by a partly filled outer plane, and ends, before relaxing and in 2 cells of its face, in Cu, Te₄ at 1.4 Å, Cu₄Ta₂ at 3.0 Å"], "other_endings": [], "bonding": "shortest distance across 1.85 Å (Cu–F, the film's atom first); contacts within 1.17 times their covalent radii and 0.7 Å of both atoms' shortest: Cu–F 4.1 per nm² at 1.85–1.97 Å, Ta–F 9.6 per nm² at 1.88–2.11 Å", "structure": {"cell_A": [[4.281, 4.281, 0.0], [-8.561, 8.561, 0.0], [0.0, 0.0, 56.0]], "symbols": "F Pb F F F F Pb F F F F Pb F F F F Pb F F F F Pb F F F F Pb F F F F Pb F F F F Pb F F F F Pb F F F F Pb F F F F Pb F F F F Pb F F F F Pb F F F F Pb F F F F Pb F F F F Pb F F F F Pb F F F F Pb F F F F Pb F F F F Pb F F F Cu Te Te Te Te Cu Cu Ta Cu Cu Ta Te Te Te Te Cu Cu Te Te Te Te Cu Cu Ta Cu Cu Ta Te Te Te Te Cu Cu Te Te Te Te Cu Cu Ta Cu Cu Ta Te Te Te Te Cu Cu Te Te Te Te Cu Cu Ta Cu Cu Ta Te Te Te Te Cu", "substrate_atoms": 100, "positions_from_the_learned_potential_A": [[-0.01, 8.56, 6.72], [-0.0, 8.56, 8.68], [-4.29, 6.42, 8.64], [-2.14, 4.28, 8.64], [-2.14, 6.42, 10.7], [-4.28, 4.29, 10.65], [-2.14, 6.42, 12.67], [-2.14, 4.28, 12.67], [-4.28, 6.42, 12.67], [-4.28, 4.28, 14.54], [-2.14, 6.42, 14.65], [-4.28, 4.28, 16.52], [-4.28, 6.42, 16.52], [-2.14, 4.28, 16.52], [-2.14, 6.42, 18.38], [-0.0, 8.56, 18.5], [-2.14, 6.42, 20.36], [-2.14, 4.28, 20.36], [-4.28, 6.42, 20.36], [-4.49, 4.69, 22.3], [-1.94, 6.35, 22.41], [-4.63, 5.99, 23.96], [-5.03, 8.43, 25.06], [-2.35, 5.36, 24.79], [-4.71, 5.25, 26.54], [-4.29, 8.56, 6.72], [-4.28, 8.56, 8.68], [-4.29, 10.7, 8.64], [-2.14, 8.56, 8.64], [-6.42, 6.42, 10.7], [-4.28, 8.57, 10.65], [-6.42, 6.42, 12.67], [-2.14, 8.56, 12.67], [-4.28, 10.7, 12.67], [-4.28, 8.56, 14.54], [-2.14, 10.7, 14.65], [-4.28, 8.56, 16.52], [-4.28, 10.7, 16.52], [-2.14, 8.56, 16.52], [-6.42, 6.42, 18.38], [-4.28, 8.56, 18.5], [-6.42, 6.42, 20.36], [-2.14, 8.56, 20.36], [-4.28, 10.7, 20.36], [-4.26, 8.87, 22.49], [-6.47, 6.68, 22.36], [-4.63, 10.19, 24.01], [-4.29, 12.06, 25.52], [-2.74, 10.01, 24.82], [-4.68, 10.27, 27.03], [4.27, 4.28, 6.72], [4.28, 4.28, 8.68], [-0.01, 2.14, 8.64], [-6.43, 8.56, 8.64], [2.14, 2.14, 10.7], [0.0, 0.0, 10.65], [2.14, 2.14, 12.67], [-6.42, 8.56, 12.67], [-0.0, 2.14, 12.67], [0.0, 0.0, 14.54], [2.14, 2.14, 14.65], [0.0, 0.0, 16.52], [-0.0, 2.14, 16.52], [-6.42, 8.56, 16.52], [2.14, 2.14, 18.38], [4.28, 4.28, 18.5], [2.14, 2.14, 20.36], [-6.42, 8.56, 20.36], [0.0, 2.14, 20.36], [-6.7, 10.35, 22.4], [-4.67, 11.95, 22.88], [-0.16, 1.42, 23.96], [-0.56, 3.39, 25.16], [2.07, 2.08, 24.92], [-0.54, 1.04, 26.9], [-0.01, 4.28, 6.72], [-0.0, 4.28, 8.68], [-0.01, 6.42, 8.64], [2.14, 4.28, 8.64], [-2.14, 2.14, 10.7], [0.0, 4.29, 10.65], [-2.14, 2.14, 12.67], [2.14, 4.28, 12.67], [0.0, 6.42, 12.67], [0.0, 4.28, 14.54], [2.14, 6.42, 14.65], [0.0, 4.28, 16.52], [0.0, 6.42, 16.52], [2.14, 4.28, 16.52], [-2.14, 2.14, 18.38], [-0.0, 4.28, 18.5], [2.14, 6.42, 20.36], [2.14, 4.28, 20.36], [-0.0, 6.42, 20.36], [0.02, 4.31, 22.6], [-2.0, 2.12, 22.41], [-0.36, 5.34, 24.3], [-0.34, 7.44, 24.53], [1.64, 5.32, 24.77], [-0.36, 5.83, 26.53], [-4.76, 12.06, 49.28], [-0.49, 1.46, 48.2], [-4.74, 9.82, 48.21], [-4.74, 5.66, 48.23], [-0.49, 5.61, 48.23], [1.62, 5.62, 46.72], [-6.89, 9.92, 46.72], [-4.75, 12.06, 46.68], [-2.56, 9.94, 46.72], [-2.61, 5.64, 46.72], [-0.47, 7.78, 46.76], [-6.84, 7.79, 45.21], [1.61, 3.49, 45.21], [-2.57, 3.49, 45.22], [-2.66, 7.79, 45.23], [-4.76, 12.06, 43.81], [-0.48, 7.78, 43.81], [-0.48, 1.41, 42.4], [-4.75, 9.87, 42.41], [-4.76, 5.69, 42.4], [-0.47, 5.59, 42.41], [1.66, 5.64, 40.91], [-6.89, 9.92, 40.91], [-4.75, 12.06, 40.91], [-2.62, 9.92, 40.91], [-2.61, 5.64, 40.91], [-0.47, 7.78, 40.91], [-6.84, 7.78, 39.41], [1.61, 3.5, 39.42], [-2.56, 3.5, 39.41], [-2.67, 7.78, 39.42], [-4.76, 12.06, 38.01], [-0.48, 7.78, 38.01], [-0.48, 1.41, 36.6], [-4.75, 9.87, 36.6], [-4.76, 5.69, 36.6], [-0.47, 5.59, 36.6], [1.66, 5.64, 35.11], [-6.89, 9.92, 35.11], [-4.75, 12.06, 35.1], [-2.62, 9.92, 35.11], [-2.61, 5.64, 35.11], [-0.47, 7.78, 35.1], [-6.84, 7.78, 33.61], [1.61, 3.5, 33.61], [-2.56, 3.5, 33.61], [-2.67, 7.78, 33.61], [-4.76, 12.06, 32.2], [-0.48, 7.78, 32.2], [-0.47, 0.77, 30.18], [-4.72, 10.53, 30.18], [-4.73, 5.68, 30.85], [-0.51, 5.6, 30.86], [1.5, 5.63, 29.29], [-6.86, 9.88, 29.02], [-4.63, 12.09, 27.5], [-2.43, 9.89, 29.24], [-2.61, 5.65, 29.37], [-0.46, 7.78, 29.32], [-6.19, 7.7, 27.9], [1.16, 3.52, 27.91], [-2.44, 3.49, 27.98], [-2.72, 7.75, 27.9], [-0.4, 7.71, 26.53]], "relaxed_positions_A": [[-0.01, 8.56, 6.72], [-0.0, 8.56, 8.68], [-4.29, 6.42, 8.64], [-2.14, 4.28, 8.64], [-2.14, 6.42, 10.7], [-4.28, 4.29, 10.65], [-2.14, 6.42, 12.67], [-2.14, 4.28, 12.67], [-4.28, 6.42, 12.67], [-4.28, 4.28, 14.54], [-2.14, 6.42, 14.65], [-4.28, 4.28, 16.52], [-4.28, 6.42, 16.52], [-2.14, 4.28, 16.52], [-2.14, 6.42, 18.38], [0.0, 8.56, 18.5], [-2.14, 6.42, 20.36], [-2.14, 4.28, 20.36], [-4.28, 6.42, 20.36], [-2.16, 6.08, 22.45], [-0.14, 7.84, 22.87], [-4.3, 6.09, 23.83], [-5.22, 7.96, 24.9], [-2.48, 7.39, 24.71], [-4.46, 5.01, 28.35], [-4.29, 8.56, 6.72], [-4.28, 8.56, 8.68], [-4.29, 10.7, 8.64], [-2.14, 8.56, 8.64], [-6.42, 6.42, 10.7], [-4.28, 8.57, 10.65], [-6.42, 6.42, 12.67], [-2.14, 8.56, 12.67], [-4.28, 10.7, 12.67], [-4.28, 8.56, 14.54], [-2.14, 10.7, 14.65], [-4.28, 8.56, 16.52], [-4.28, 10.7, 16.52], [-2.14, 8.56, 16.52], [-6.42, 6.42, 18.38], [-4.28, 8.56, 18.5], [-6.42, 6.42, 20.36], [-2.14, 8.56, 20.36], [-4.28, 10.7, 20.36], [-4.21, 7.98, 22.38], [-6.56, 6.25, 22.47], [-4.54, 9.7, 23.7], [-2.89, 13.5, 26.5], [-3.29, 10.85, 25.8], [-4.54, 11.74, 27.92], [4.27, 4.28, 6.72], [4.28, 4.28, 8.68], [-0.01, 2.14, 8.64], [-6.43, 8.56, 8.64], [2.14, 2.14, 10.7], [0.0, 0.0, 10.65], [2.14, 2.14, 12.67], [-6.42, 8.56, 12.67], [0.0, 2.14, 12.67], [0.0, 0.0, 14.54], [2.14, 2.14, 14.65], [0.0, 0.0, 16.52], [0.0, 2.14, 16.52], [-6.42, 8.56, 16.52], [2.14, 2.14, 18.38], [4.28, 4.28, 18.5], [2.14, 2.14, 20.36], [-6.42, 8.56, 20.36], [0.0, 2.14, 20.36], [-6.5, 10.54, 22.47], [-4.26, 12.99, 24.32], [-0.66, 2.86, 24.32], [-1.86, 4.8, 24.77], [2.63, 2.9, 25.55], [-1.17, 1.04, 26.67], [-0.01, 4.28, 6.72], [-0.0, 4.28, 8.68], [-0.01, 6.42, 8.64], [2.14, 4.28, 8.64], [-2.14, 2.14, 10.7], [0.0, 4.29, 10.65], [-2.14, 2.14, 12.67], [2.14, 4.28, 12.67], [0.0, 6.42, 12.67], [0.0, 4.28, 14.54], [2.14, 6.42, 14.65], [0.0, 4.28, 16.52], [0.0, 6.42, 16.52], [2.14, 4.28, 16.52], [-2.14, 2.14, 18.38], [0.0, 4.28, 18.5], [2.14, 6.42, 20.36], [2.14, 4.28, 20.36], [0.0, 6.42, 20.36], [0.19, 4.85, 23.27], [-1.75, 2.27, 22.44], [-0.57, 6.5, 24.37], [-0.26, 8.4, 25.52], [1.48, 6.46, 24.93], [-0.56, 6.05, 26.6], [-4.55, 12.29, 50.12], [-0.27, 1.69, 49.05], [-4.52, 10.05, 49.05], [-4.53, 5.9, 49.07], [-0.27, 5.84, 49.07], [1.84, 5.85, 47.56], [-6.67, 10.15, 47.56], [-4.54, 12.29, 47.52], [-2.35, 10.18, 47.56], [-2.4, 5.87, 47.56], [-0.26, 8.01, 47.6], [-6.62, 8.02, 46.05], [1.83, 3.72, 46.06], [-2.36, 3.72, 46.07], [-2.44, 8.02, 46.07], [-4.54, 12.29, 44.66], [-0.26, 8.01, 44.66], [-0.26, 1.64, 43.25], [-4.54, 10.1, 43.25], [-4.54, 5.92, 43.25], [-0.26, 5.82, 43.25], [1.88, 5.87, 41.76], [-6.68, 10.15, 41.75], [-4.54, 12.29, 41.75], [-2.4, 10.15, 41.76], [-2.4, 5.87, 41.75], [-0.26, 8.01, 41.75], [-6.62, 8.01, 40.26], [1.83, 3.73, 40.26], [-2.34, 3.73, 40.26], [-2.45, 8.01, 40.26], [-4.54, 12.29, 38.85], [-0.26, 8.01, 38.85], [-0.26, 1.64, 37.44], [-4.54, 10.1, 37.45], [-4.54, 5.92, 37.44], [-0.26, 5.82, 37.45], [1.88, 5.87, 35.95], [-6.68, 10.15, 35.95], [-4.54, 12.29, 35.95], [-2.4, 10.15, 35.95], [-2.4, 5.87, 35.95], [-0.26, 8.01, 35.95], [-6.62, 8.01, 34.46], [1.83, 3.73, 34.46], [-2.34, 3.73, 34.46], [-2.45, 8.01, 34.46], [-4.54, 12.29, 33.05], [-0.26, 8.01, 33.05], [-0.35, 0.8, 30.88], [-4.59, 10.76, 31.02], [-4.46, 5.86, 31.69], [-0.26, 5.88, 31.64], [1.64, 5.78, 29.86], [-6.73, 10.09, 29.87], [-4.37, 12.4, 26.15], [-2.3, 10.12, 30.12], [-2.33, 5.84, 30.13], [-0.25, 8.07, 30.07], [-5.76, 7.97, 28.97], [0.92, 3.59, 28.75], [-1.95, 3.65, 28.67], [-2.84, 7.98, 28.75], [-0.34, 7.72, 27.36]], "largest_force_eV_per_A": 0.028}, "notes_on_the_results": {"warnings": ["Cu₃TaTe₄'s bare levels, and so the dipole, are those of its partly filled plane, and may be far from a real surface's. So may the line-up, where the crystals hardly bond.", "The joined cell has rearranged, moving an atom of F in PbF₄ by 3.9 Å and an atom of Ta in Cu₃TaTe₄ by 4.0 Å, and another search could end elsewhere.", "The crystals have begun to react or mix, and the values include that. These atoms have lost at least half of their shortest bonds to their own crystal, and are bonded to the other: 1 F of PbF₄ (from Pb to Cu), 1 Pb of PbF₄ (from F to Ta), 6 F of PbF₄ (from Pb to Ta) and 1 Ta of Cu₃TaTe₄ (from Cu to F).", "The calculated cell of PbF₄ differs in shape from its measured one by over 5%, so the fit and the strains may not be the real crystal's.", "Alone, the slab of Cu₃TaTe₄ has rearranged, moving an atom of Cu by 4.1 Å. Its bare levels are that slab's, and the work is measured against it.", "The joined cell is the search's own, and wasn't started again from the lower bare film, so it may not be the lowest. A lower one would have a higher work, and could have another line-up and dipole.", "The comparison with measurements had each search's own bare slabs and joined cell, so it doesn't test a work that is found this way.", "The comparison with measurements had no search of the whole zone, and took every spin–orbit shift from r²SCAN, so it doesn't test how the edges of PbF₄ are found here."], "why_null": "Values of valence_offset_eV, conduction_offset_eV, interface_dipole_eV and alignment that aren't known to be sound are left out."}, "run_times": ["structure search with the learned potential PET-MAD and D3 (164 atoms): 655 s on 16 vCPUs (AMD EPYC).", "r²SCAN+rVV10 potentials and edges of a bulk crystal in our DFT code, 2 runs (5 to 8 atoms): 5 to 8 s each on 16 vCPUs (AMD EPYC).", "HSE06 band edges of a bulk crystal in our DFT code, 2 runs (5 to 8 atoms): 6 to 18 s each on 16 vCPUs (AMD EPYC).", "r²SCAN+rVV10 relaxation of a slab in our DFT code, 5 runs (64 to 164 atoms): 140 to 3,633 s each on 16 vCPUs (Intel Xeon).", "r²SCAN+rVV10 single point of a slab in our DFT code, 3 runs (64 to 164 atoms): 74 to 286 s each on 16 vCPUs (Intel Xeon).", "r²SCAN+rVV10 relaxation of the film that starts from the table's slab in our DFT code (64 atoms): 148 s on 16 vCPUs (Intel Xeon).", "r²SCAN+rVV10 single point of the film that starts from the table's slab in our DFT code (64 atoms): 164 s on 16 vCPUs (Intel Xeon).", "HSE06 band edges of PbF₄, at listed points and over the zone, in our DFT code (5 atoms): 10 s on 16 vCPUs (AMD EPYC).", "HSE06 band edges of PbF₄ over the zone, without and with spin–orbit coupling, each started from r²SCAN, in our DFT code (5 atoms): 79 s on 16 vCPUs (Intel Xeon).", "HSE06 band edges of Cu₃TaTe₄, at listed points and over the zone, in our DFT code (8 atoms): 28 s on 16 vCPUs (AMD EPYC)."]}